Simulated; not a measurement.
{"conductor": "Au (fcc)", "boundary": "Σ17 (530)[001] symmetric tilt boundary", "disorientation_deg": 28.1, "series": ["The resistance of grain boundaries in Au (fcc): symmetric tilt about [001]", "The resistance of the Σ17 (530)[001] symmetric tilt boundary in cubic conductors"], "method": "Landauer transmission at zero bias between two semi-infinite perfect crystals, from plane-wave PAW DFT in our DFT code, in r²SCAN, PBEsol, LAK (the meta-GGA of Lebeda, Aschebrock and Kümmel) and PBEsol+SOC (with spin–orbit coupling), all on one structure. The junction's potential comes from a slab of 136 atoms, with about 15 Å or more of each crystal, k-points that span 38 Å or more, a Gaussian smearing of 0.1 eV and no search for lower electronic states. Each crystal's potential comes from a bulk run of its own. The plane waves fade out smoothly around 420 eV in r²SCAN, 330 eV in PBEsol, 570 eV in LAK and 330 eV in PBEsol+SOC. The conductance per area, G, is averaged over the electrons' energies at 300 K, with the atoms at rest, and is summed over 832 inequivalent k-points in r²SCAN, which the program refined. With G₁ and G₂ the perfect crystals' ballistic conductances, the specific resistance is 1/G − (1/G₁ + 1/G₂)/2, a formula that takes the arriving electrons' directions to be randomised. 1 fΩ m² is 10⁻¹⁵ Ω m². In r²SCAN, PBEsol, LAK and PBEsol+SOC we left out the program's second self-consistent run, at 300 K and on refined k-points.", "structure_found_by": "The clean boundary is flat, ordered and at 0 K. 1,075 trials on interatomic potentials, ranked by the learned potential PET-MAD, proposed its forms. r²SCAN relaxed the best in a periodic bicrystal, whose boundaries are about 13 Å apart, and this is the lowest that ended soundly, or the simplest that ties with it. It was then set between two perfect crystals at r²SCAN's lattice, which were held at the offset of that bicrystal's grains, and r²SCAN relaxed the 19 Å between them again, in a slab with about 7 Å or more of each.", "tests": "On 15 ordered grain boundaries in 11 conductors, 25 Å of each crystal in the slab changed the resistance by at most 0.5%. Relaxing a region about 10 Å thicker around each of those boundaries changed its resistance by at most 2%. As a second code, SIESTA with TBtrans repeated 200 of our smaller ordered boundaries in PBEsol, on the same structures and by the same formula. Of those, 95 had a guest, and 183 were drawn at random. It gave no result on 2 more. Our DFT code's whole resistance differed from SIESTA's by a median 1.3%, and by at most 20%.", "lab_check": "This method missed its lab check. As a share of what measured polycrystals show for each boundary crossed, which is itself uncertain by up to twofold, the median resistance of clean coincidence boundaries was about 90% in Al, 20% in Cu and 20% in Ni. Against less certain measurements it was about 50% in Au and 80% in Mo. Aluminium's coherent twin resisted 9 times as much as in its one measurement, in each of two programs. Earlier studies by this method missed too, as real boundaries in bulk metals resisted more than the calculated ones.", "results": {"r²SCAN": {"specific_resistance_fOhm_m2": 0.167, "conductance_per_fOhm_m2": 0.7798, "perfect_crystal's_ballistic_conductance_per_fOhm_m2": 0.896, "percent_of_channels_reflected": 13.0, "program's_estimate_of_the_k_sum's_error_in_the_conductance_percent": 0.3}, "PBEsol": {"specific_resistance_fOhm_m2": 0.177, "conductance_per_fOhm_m2": 0.7727, "perfect_crystal's_ballistic_conductance_per_fOhm_m2": 0.895, "percent_of_channels_reflected": 13.7, "program's_estimate_of_the_k_sum's_error_in_the_conductance_percent": 0.4}, "LAK": {"specific_resistance_fOhm_m2": 0.157, "conductance_per_fOhm_m2": 0.7861, "perfect_crystal's_ballistic_conductance_per_fOhm_m2": 0.896, "percent_of_channels_reflected": 12.3, "program's_estimate_of_the_k_sum's_error_in_the_conductance_percent": 0.3}, "PBEsol+SOC": {"specific_resistance_fOhm_m2": 0.195, "conductance_per_fOhm_m2": 0.7612, "perfect_crystal's_ballistic_conductance_per_fOhm_m2": 0.894, "percent_of_channels_reflected": 14.9, "program's_estimate_of_the_k_sum's_error_in_the_conductance_percent": 0.5}}, "range_across_methods_as_percent_of_their_mean": 22.3, "resistivity_that_one_such_boundary_across_a_line_every_10_nm_would_add_uOhm_cm": {"r²SCAN": 1.67, "PBEsol": 1.77, "LAK": 1.57, "PBEsol+SOC": 1.95}, "copper_calculated_likewise": {"boundary": "Σ17 (530)[001] symmetric tilt boundary", "specific_resistance_fOhm_m2": {"r²SCAN": 0.137, "PBEsol": 0.135, "LAK": 0.141}, "this_boundary's_over_that": {"r²SCAN": 1.2, "PBEsol": 1.3, "LAK": 1.1}}, "the_boundary": {"about": "In r²SCAN, for the clean boundary in the periodic bicrystal. A bond joins atoms within 3.52 Å. An atom is disturbed if its neighbours lie, as a root mean square, over a tenth of the shortest bond from their places in either grain.", "lattice_constants_A": [4.124, 4.124, 4.124], "energy_J_m2": 0.416, "excess_volume_A3_per_A2": 0.31, "repeat's_area_A2": 49.6, "the_boundary's_plane_is": "a glide plane", "disturbed_atoms_per_nm2": 24.2, "net_bonds_missing_per_nm2": 12.1, "shortest_distances_A": {"bicrystal": {"Au–Au": 2.65}, "bulk": {"Au–Au": 2.92}}}, "its_electrons": {"method": "r²SCAN", "percent_reflected_at_0.15_eV_below_the_Fermi_level_at_it_and_0.15_eV_above": [12, 13, 14], "least_and_most_Bader_charge_e": {"between_the_crystals": {"Au": [-0.04, 0.03]}, "in_the_lower_crystal": {"Au": 0.0}}}, "structure": {"repeat_in_the_plane_A": [[4.1245, 0.0, 0.0], [0.0, 12.0248, 0.0]], "lower_crystal": {"fills_the_heights_below_A": 3.691, "vectors_A": [[-4.1245, 0.0, 0.0], [0.0, -12.0248, 0.0], [2.0622, -4.5977, 0.3537]], "atoms_A": [["Au", 1.031, 11.317, 6.343]]}, "atoms_between_A": [["Au", 3.093, 7.422, 3.861], ["Au", 1.031, 2.823, 4.213], ["Au", 3.093, 10.258, 4.577], ["Au", 1.031, 5.646, 4.924], ["Au", 3.093, 1.043, 5.281], ["Au", 1.031, 8.49, 5.611], ["Au", 3.093, 3.876, 5.99], ["Au", 1.031, 11.294, 6.364], ["Au", 3.093, 6.701, 6.673], ["Au", 1.031, 2.114, 7.021], ["Au", 3.093, 9.545, 7.427], ["Au", 1.031, 4.922, 7.761], ["Au", 3.093, 0.313, 8.1], ["Au", 1.031, 7.8, 8.375], ["Au", 3.093, 3.179, 8.843], ["Au", 1.031, 10.546, 9.255], ["Au", 3.093, 5.974, 9.473], ["Au", 1.031, 1.438, 9.767], ["Au", 3.093, 8.888, 10.394], ["Au", 1.031, 4.192, 10.677], ["Au", 3.093, 11.632, 10.9], ["Au", 1.031, 7.106, 11.037], ["Au", 3.093, 2.542, 11.829], ["Au", 3.093, 5.35, 12.329], ["Au", 1.031, 9.649, 12.39], ["Au", 1.031, 0.756, 12.413], ["Au", 1.031, 6.769, 13.667], ["Au", 1.031, 3.637, 13.69], ["Au", 3.093, 11.362, 13.751], ["Au", 3.093, 8.555, 14.251], ["Au", 1.031, 1.093, 15.043], ["Au", 3.093, 5.619, 15.18], ["Au", 1.031, 10.205, 15.403], ["Au", 3.093, 2.876, 15.686], ["Au", 1.031, 7.45, 16.313], ["Au", 3.093, -0.039, 16.607], ["Au", 1.031, 4.533, 16.825], ["Au", 3.093, 9.191, 17.237], ["Au", 1.031, 1.787, 17.706], ["Au", 3.093, 6.325, 17.98], ["Au", 1.031, 10.935, 18.319], ["Au", 3.093, 3.532, 18.653], ["Au", 1.031, 8.126, 19.059], ["Au", 3.093, 0.689, 19.407], ["Au", 1.031, 5.282, 19.716], ["Au", 3.093, 9.888, 20.09], ["Au", 1.031, 2.478, 20.47], ["Au", 3.093, 7.055, 20.799], ["Au", 1.031, 11.658, 21.156], ["Au", 3.093, 4.246, 21.503], ["Au", 1.031, 8.835, 21.867], ["Au", 3.093, 1.41, 22.219]], "upper_crystal": {"fills_the_heights_above_A": 22.39, "vectors_A": [[4.1245, 0.0, 0.0], [0.0, 12.0248, 0.0], [-2.0622, 4.5977, 0.3537]], "atoms_A": [["Au", 3.093, 0.707, 19.383]]}}, "run_times": ["r²SCAN relaxation between two leads, in our DFT code (92 atoms): 135 s on 32 vCPUs (AMD EPYC 9755).", "r²SCAN transmission in our DFT code (136 atoms): 11,929 s on 32 vCPUs (Intel Xeon).", "PBEsol transmission in our DFT code (136 atoms): 1,202 s on 32 vCPUs (AMD EPYC).", "LAK transmission in our DFT code (136 atoms): 1,498 s on 32 vCPUs (AMD EPYC).", "PBEsol+SOC transmission in our DFT code (136 atoms): 470 s on one H100."]}